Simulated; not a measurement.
{"formula": "Sr2LaIn", "space_group": "P4mm", "property": "a calculation that gave no result", "of": {"calculation": "a calculation of field gradients", "settings": {"element": "In", "spin_orbit": false}}, "method": {"name": "a calculation of field gradients, for the crystal as relaxed in r²SCAN", "program": "dft"}, "notes": ["The remaining notes are on the crystal's structure and ground state.", "r²SCAN can give a metal moments that are too large, or that the real one lacks, and can choose the wrong order."], "structure": {"cell": {"a": 4.069, "c": 10.128}, "sites": [["Sr", "1a", 0, 0, 0], ["Sr", "1b", 0.5, 0.5, 0.3373], ["La", "1a", 0, 0, 0.6186], ["In", "1b", 0.5, 0.5, 0.7979]], "relaxed_in": "r²SCAN", "starting_structure": "a calculated one from the Alexandria database"}, "ground_state": {"method": "r²SCAN", "program": "dft", "energy_above_hull_meV_per_atom": 109, "magnetic_order": "ferromagnetic"}, "notes_on_the_results": {"notes": ["The electrons settled in another state when they were calculated again."]}, "run_times": {"this_calculation": ["r²SCAN single point with electric field gradients, 2 runs (4 atoms, 6,174 k-points, spin-polarised): 2.1 to 5.9 min each on 16 vCPUs."]}}